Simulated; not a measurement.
{"formula": "SrFeF4", "space_group": "I4/mcm", "property": "altermagnetism and spin splitting", "method": {"name": "r²SCAN+U (U = 2.5 eV on Fe)", "program": "dft", "known_error": "Its classing of a given order agreed with a second analysis for all 137 antiferromagnets in our tests, so it is as sure as the calculated order and structure."}, "notes": ["These values belong to the calculated collinear order, which may well not be the real one, and another order would have others.", "In the calculated order, spins are opposed in all of the Fe–Fe pairs at 4.03 Å and in none at 5.45 Å. The real crystal's pattern can be another.", "The remaining notes are on the crystal's structure and ground state.", "In our tests on five chlorides and bromides, the gap in r²SCAN with a U was up to 1.5 eV too narrow. We have tested no fluoride, whose gap may be several eV too narrow.", "r²SCAN+U can choose the wrong magnetic order, or give one to a crystal that really has none."], "caution": "Some of these results are doubtful; see the notes after them.", "structure": {"cell": {"a": 5.697, "c": 10.898}, "sites": [["Sr", "4a", 0, 0, 0.25], ["Fe", "4d", 0, 0.5, 0], ["F", "16l", 0.1767, 0.6767, 0.1261]], "relaxed_in": "r²SCAN+U (U = 2.5 eV on Fe)", "starting_structure": "a calculated one from the Alexandria database"}, "values": {"is_altermagnet": false, "largest_spin_moment_within_a_sphere_μB": 3.45, "best_other_order_less_best_altermagnet_meV_per_magnetic_atom": -0.2}, "ground_state": {"method": "r²SCAN+U", "program": "dft", "energy_above_hull_meV_per_atom": 58, "magnetic_order": "antiferromagnetic", "kind_of_order_is_decided_in_this_method": false}, "notes_on_the_results": {"notes": ["It isn't an altermagnet, since a translation takes one spin's atoms to the other's, which makes the two spins' bands the same at every k-point. Of the orders that were searched, the best altermagnet lies within 0.5 meV per Fe of it, which is too close to rank. That compares the best order of each sort on the structure and k-points of the search's rougher runs, and so leaves out what each gains by relaxing.", "The remaining notes are on the crystal's structure and ground state.", "Another structure of this formula, one built by analogy with a form of BaFeF₄, in space group Cmc2_1, lies 24 meV per atom below the crystal.", "The magnetic order is undecided, since the lowest states are too close to rank with confidence."]}}